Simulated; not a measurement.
{"material": "amorphous SiO₂/largely crystalline HfO₂ with an oxide layer of 50% Ge and 50% Mo", "family": "dipole layers between amorphous silica and largely crystalline hafnia", "design": {"dopant": "Mo", "codopant": "Ge", "share": 50}, "added_cations_1e14_per_cm2": {"Ge": 3.63, "Mo": 3.63}, "method": "Learned potentials made this structure. NEP89 quenched the two films, and PET-MAD relaxed them, and then, with every mass set to 25 u, melted the middle of the stack at 5000 K, held it at 3200 K for 4.5 ps, cooled it to 1400 K in 9 ps and then to 100 K, and relaxed it. r²SCAN at 500 eV (PAW, Γ point, dipole correction) then relaxed it for up to 12 steps, towards 0.12 eV/Å. Atoms tagged 0 stayed where the potentials put them, and those tagged 2 moved as one body. The undoped stacks' and crystalline oxides' values were calculated beforehand in the DFT code, with the same PAW files. A threshold shift is the vacuum step of a blank, which is the same stack with a layer of HfO₂, less this stack's.", "check_against_measurements": "This method missed its check: for six elements, differences between mean shifts were 0.32 V off, where 0.25 was allowed and predicting no change gives 0.44. That supports a large change's direction, and not its size. The other quantities are unchecked. No measured shift was compared for Ge. No measured shift was compared for Mo.", "limits": "There is no silicon channel, gate metal or fixed charge, and the layer was put at the interface by hand. The potentials have no explicit long-range electrostatics. PET-MAD's energies favour large dipoles more than r²SCAN's do, so it probably exaggerates differences between layers. The slab's free faces can set its gap. The melt's height is fixed by an assumed volume for each oxide, which the added thickness mostly repeats.", "note": "This is one small glass. Its step scatters from glass to glass by 0.6 to 1.2 V, depending on the layer, so only the mean of many is a prediction. A state's shares are as the DFT code divides it among the atoms, and another division would give other shares.", "zero_of_the_shifts": "The blank only adds HfO₂ to HfO₂, which should shift nothing, yet its vacuum step lies 0.26 ± 0.05 V from that of the stack with no layer, for an unknown cause. So the zero of these shifts is unsure by about that much, and those from the blank were mostly more negative than the measured ones.", "threshold_shift_of_all_cells_V": {"mean": -0.362, "standard_error": 0.067, "cells": 127, "mean_from_the_stack_with_no_layer": -0.097}, "r2SCAN": {"vacuum_step_hafnia_less_silica_eV": -1.847, "slab_gap_eV": 2.942, "highest_filled_state_shares": {"O": 0.95, "Si": 0.0, "Hf": 0.02, "Mo": 0.01, "Ge": 0.02}, "lowest_empty_state_shares": {"O": 0.41, "Si": 0.01, "Hf": 0.03, "Mo": 0.55, "Ge": 0.01}, "threshold_shift_V": -0.049, "largest_force_left_eV_per_angstrom": 0.09, "dopants": {"Ge": {"effective_coordination_number": 4.2, "oxygen_bond_angstrom": 1.767, "share_of_its_oxygens_on_Si": 0.29, "share_of_its_oxygens_on_Hf": 0.59}, "Mo": {"effective_coordination_number": 4.15, "oxygen_bond_angstrom": 1.803, "share_of_its_oxygens_on_Si": 0.21, "share_of_its_oxygens_on_Hf": 0.53}}, "Si_O_Si_bridges": 43, "oxygens_on_one_Si": 10, "O_O_bonds": 0}, "structure_from_the_learned_potentials": {"cell_angstrom": [10.5, 10.5, 30.0], "elements": "O O O O Si Si O Si Si Si Si O O Si O O O O Si O O O Si O O O Si Si O Si Si Si Si O O O O Si O O O Si O Si O O O O Si O O O O O O Si Si O Si O O O O O Si O O O O Si O O Hf O O O O O O O O O O O O O O Hf O Hf O Hf O O Hf O O O O O Hf Hf O Hf O O O O O Hf O Hf Hf Hf O Hf O Hf O Hf O O O O O O Hf Hf Hf O Hf O O O Hf Hf Hf O O O O Hf Hf O O O O Mo O O O Ge O O O Mo O O Mo O Ge Ge O O Mo O O O O O O Ge", "tags": "1110011010111111010010010010010001010111011110111000001101001110101001011121111211222112221122121211212122222221122212121212111222121121211211121111111111111111111111111111", "positions_angstrom": [[1.399, 2.9, 10.37], [9.276, 7.591, 11.319], [7.21, 0.246, 14.132], [1.158, 9.436, 7.302], [10.282, 9.322, 8.108], [5.208, 3.862, 14.618], [9.778, 1.183, 14.326], [3.871, 9.848, 6.616], [0.717, 2.332, 11.736], [7.702, 5.45, 6.567], [4.035, 0.104, 9.481], [1.48, 7.591, 10.778], [1.782, 5.17, 11.211], [7.689, 7.425, 11.761], [3.031, 9.652, 13.134], [9.853, 1.631, 11.186], [6.388, 6.367, 6.368], [8.476, 6.294, 15.941], [8.786, 3.986, 8.96], [4.925, 8.612, 6.446], [10.236, 4.624, 9.352], [4.45, 1.598, 8.937], [5.206, 7.167, 7.129], [10.376, 9.352, 9.685], [5.641, 7.363, 8.694], [8.546, 9.056, 5.528], [5.738, 0.824, 13.92], [4.771, 2.083, 7.424], [7.656, 3.997, 5.833], [1.266, 4.436, 9.872], [1.164, 9.407, 5.69], [3.706, 4.853, 8.024], [9.131, 0.048, 5.931], [4.867, 4.967, 9.216], [3.899, 6.18, 7.088], [8.082, 3.426, 10.306], [9.299, 10.493, 7.56], [8.345, 2.207, 11.358], [5.497, 2.407, 14.009], [6.591, 4.676, 14.707], [9.624, 7.906, 7.647], [0.127, 8.452, 11.0], [2.656, 6.652, 13.091], [6.334, 10.279, 11.31], [5.411, 9.961, 10.033], [0.422, 7.996, 5.282], [1.789, 1.347, 12.406], [6.702, 6.47, 10.848], [5.328, 6.381, 9.95], [3.931, 3.467, 7.192], [6.352, 2.299, 7.292], [4.395, 0.877, 6.381], [0.125, 0.099, 5.224], [2.744, 9.601, 5.431], [4.013, 6.803, 10.828], [9.506, 2.761, 13.942], [9.46, 7.758, 6.012], [7.088, 8.928, 11.751], [7.792, 2.586, 6.638], [8.871, 6.288, 5.791], [5.316, 0.324, 12.454], [7.356, 0.989, 11.007], [5.918, 9.132, 17.646], [8.246, 1.367, 5.649], [2.086, 10.333, 11.984], [8.867, 2.793, 7.849], [0.234, 3.289, 12.973], [2.251, 5.004, 8.723], [7.91, 5.144, 8.173], [2.537, 6.574, 11.493], [3.472, 9.816, 8.204], [3.393, 7.185, 18.737], [9.25, 4.562, 17.051], [5.178, 3.341, 19.165], [1.355, 9.513, 24.773], [2.349, 4.305, 19.228], [0.178, 10.445, 19.548], [4.043, 4.685, 13.929], [5.922, 8.1, 20.141], [6.598, 6.015, 24.776], [0.283, 2.607, 20.712], [5.777, 7.355, 15.297], [1.67, 7.763, 22.956], [9.413, 9.518, 24.723], [9.409, 6.022, 24.731], [8.389, 0.624, 18.95], [2.049, 0.779, 15.232], [5.45, 0.765, 24.344], [4.2, 4.272, 22.763], [8.042, 6.018, 23.254], [5.755, 0.383, 20.175], [4.064, 7.668, 20.63], [4.2, 0.765, 22.758], [6.926, 4.267, 22.96], [6.922, 6.322, 19.479], [6.925, 0.766, 22.96], [2.864, 6.044, 21.101], [4.156, 6.025, 24.721], [0.091, 8.826, 17.27], [7.308, 3.453, 17.296], [5.454, 4.267, 24.348], [9.64, 7.635, 20.654], [6.924, 7.767, 22.962], [3.971, 4.343, 20.597], [1.673, 0.765, 22.956], [9.452, 0.766, 22.77], [9.412, 2.516, 24.725], [6.599, 9.517, 24.776], [1.67, 4.269, 22.95], [2.788, 9.514, 23.24], [4.157, 9.518, 24.713], [3.818, 0.816, 20.21], [9.41, 0.945, 20.719], [0.207, 0.765, 24.351], [9.451, 4.269, 22.771], [5.45, 7.766, 24.348], [1.462, 8.606, 15.134], [0.208, 4.266, 24.352], [0.161, 5.711, 20.416], [0.205, 7.764, 24.354], [8.516, 10.352, 16.615], [1.354, 6.011, 24.774], [4.457, 1.134, 18.048], [1.355, 2.518, 24.767], [5.384, 5.732, 20.634], [10.356, 3.512, 18.444], [4.693, 7.379, 16.988], [2.79, 6.016, 23.243], [8.04, 9.517, 23.252], [4.157, 2.517, 24.712], [9.33, 4.221, 20.528], [6.599, 2.516, 24.772], [3.627, 9.254, 16.616], [3.297, 2.518, 21.165], [8.042, 2.516, 23.25], [7.018, 9.646, 19.405], [2.789, 2.518, 23.238], [2.247, 1.444, 19.029], [8.218, 2.559, 21.099], [9.452, 7.763, 22.77], [8.246, 6.022, 21.165], [1.489, 6.303, 18.979], [10.231, 7.494, 15.732], [4.199, 7.765, 22.76], [8.316, 4.941, 18.899], [3.227, 9.508, 20.94], [7.721, 6.76, 13.23], [2.726, 9.788, 14.959], [1.926, 3.996, 15.252], [0.855, 7.962, 19.806], [9.366, 3.61, 15.308], [1.31, 2.835, 19.247], [8.318, 7.863, 19.144], [8.44, 9.55, 21.108], [0.642, 6.154, 14.61], [5.738, 2.755, 17.528], [2.869, 10.414, 10.582], [9.251, 8.778, 14.569], [2.386, 5.514, 14.676], [5.922, 6.133, 17.809], [5.057, 10.468, 16.851], [8.732, 10.402, 14.871], [6.356, 1.246, 16.622], [3.135, 6.349, 16.088], [9.99, 10.432, 17.819], [0.212, 6.054, 17.381], [4.762, 3.566, 16.24], [0.341, 1.168, 17.081], [0.653, 9.556, 12.075], [4.748, 0.086, 15.019], [8.218, 2.761, 12.896], [7.089, 6.35, 14.79]]}, "structure_after_r2SCAN": {"cell_angstrom": [10.5, 10.5, 30.0], "elements": "O O O O Si Si O Si Si Si Si O O Si O O O O Si O O O Si O O O Si Si O Si Si Si Si O O O O Si O O O Si O Si O O O O Si O O O O O O Si Si O Si O O O O O Si O O O O Si O O Hf O O O O O O O O O O O O O O Hf O Hf O Hf O O Hf O O O O O Hf Hf O Hf O O O O O Hf O Hf Hf Hf O Hf O Hf O Hf O O O O O O Hf Hf Hf O Hf O O O Hf Hf Hf O O O O Hf Hf O O O O Mo O O O Ge O O O Mo O O Mo O Ge Ge O O Mo O O O O O O Ge", "tags": "1110011010111111010010010010010001010111011110111000001101001110101001011121111211222112221122121211212122222221122212121212111222121121211211121111111111111111111111111111", "positions_angstrom": [[1.386, 2.933, 10.402], [9.224, 7.673, 11.319], [7.141, 0.441, 14.192], [1.158, 9.436, 7.302], [10.282, 9.322, 8.108], [5.175, 4.061, 14.634], [9.728, 1.341, 14.375], [3.871, 9.848, 6.616], [0.684, 2.396, 11.768], [7.702, 5.45, 6.567], [4.013, 0.118, 9.483], [1.425, 7.625, 10.718], [1.764, 5.214, 11.204], [7.644, 7.52, 11.782], [3.012, 9.746, 13.158], [9.815, 1.694, 11.239], [6.388, 6.367, 6.368], [8.414, 6.489, 15.98], [8.786, 3.986, 8.96], [4.925, 8.612, 6.446], [10.233, 4.624, 9.352], [4.45, 1.598, 8.937], [5.206, 7.167, 7.129], [10.352, 9.409, 9.685], [5.641, 7.363, 8.694], [8.546, 9.056, 5.528], [5.68, 1.022, 13.933], [4.771, 2.083, 7.424], [7.656, 3.997, 5.833], [1.262, 4.456, 9.872], [1.164, 9.407, 5.69], [3.706, 4.853, 8.024], [9.131, 0.048, 5.931], [4.854, 4.986, 9.234], [3.899, 6.18, 7.088], [8.064, 3.475, 10.308], [9.299, 10.493, 7.56], [8.311, 2.289, 11.394], [5.44, 2.609, 13.992], [6.566, 4.859, 14.764], [9.624, 7.906, 7.647], [0.09, 8.5, 10.991], [2.568, 6.791, 13.051], [6.291, 10.366, 11.356], [5.374, 9.992, 10.089], [0.422, 7.996, 5.282], [1.743, 1.39, 12.42], [6.649, 6.55, 10.892], [5.301, 6.411, 9.958], [3.931, 3.467, 7.192], [6.352, 2.299, 7.292], [4.395, 0.877, 6.381], [0.125, 0.099, 5.224], [2.744, 9.601, 5.431], [3.97, 6.848, 10.802], [9.475, 2.914, 13.969], [9.46, 7.758, 6.012], [7.05, 9.025, 11.814], [7.792, 2.586, 6.638], [8.871, 6.288, 5.791], [5.278, 0.465, 12.481], [7.322, 1.069, 11.058], [5.848, 9.368, 17.658], [8.246, 1.367, 5.649], [2.059, 10.385, 11.987], [8.867, 2.793, 7.849], [0.219, 3.383, 12.986], [2.251, 5.004, 8.723], [7.91, 5.144, 8.173], [2.49, 6.636, 11.454], [3.472, 9.816, 8.204], [3.306, 7.447, 18.753], [9.157, 4.756, 17.067], [5.057, 3.58, 19.188], [1.241, 9.781, 24.794], [2.237, 4.565, 19.257], [0.097, 10.708, 19.593], [4.044, 4.928, 13.937], [5.836, 8.361, 20.157], [6.484, 6.283, 24.797], [0.187, 2.872, 20.734], [5.734, 7.562, 15.317], [1.556, 8.031, 22.977], [9.299, 9.786, 24.744], [9.295, 6.29, 24.752], [8.316, 0.876, 18.971], [1.956, 0.96, 15.155], [5.336, 1.033, 24.366], [4.086, 4.54, 22.784], [7.928, 6.287, 23.275], [5.67, 0.635, 20.187], [3.979, 7.93, 20.645], [4.086, 1.034, 22.779], [6.812, 4.535, 22.981], [6.823, 6.578, 19.503], [6.81, 1.035, 22.981], [2.754, 6.312, 21.112], [4.042, 6.293, 24.742], [0.041, 9.054, 17.308], [7.236, 3.654, 17.345], [5.34, 4.535, 24.369], [9.534, 7.892, 20.678], [6.81, 8.035, 22.984], [3.869, 4.599, 20.61], [1.559, 1.033, 22.977], [9.338, 1.035, 22.791], [9.298, 2.785, 24.746], [6.485, 9.785, 24.797], [1.556, 4.537, 22.971], [2.674, 9.783, 23.261], [4.043, 9.786, 24.734], [3.732, 1.076, 20.249], [9.306, 1.207, 20.738], [0.093, 1.033, 24.372], [9.337, 4.537, 22.792], [5.336, 8.034, 24.37], [1.404, 8.786, 15.179], [0.094, 4.534, 24.373], [0.046, 5.975, 20.433], [0.091, 8.032, 24.375], [8.451, 10.582, 16.666], [1.24, 6.28, 24.795], [4.374, 1.364, 18.066], [1.241, 2.787, 24.788], [5.27, 6.006, 20.654], [10.256, 3.722, 18.451], [4.611, 7.596, 16.992], [2.676, 6.285, 23.264], [7.926, 9.785, 23.273], [4.043, 2.786, 24.733], [9.229, 4.476, 20.541], [6.484, 2.784, 24.793], [3.55, 9.492, 16.648], [3.199, 2.785, 21.193], [7.928, 2.784, 23.272], [6.931, 9.905, 19.409], [2.675, 2.786, 23.259], [2.178, 1.705, 19.062], [8.114, 2.826, 21.114], [9.338, 8.032, 22.791], [8.132, 6.281, 21.185], [1.402, 6.576, 19.027], [10.189, 7.685, 15.792], [4.085, 8.033, 22.781], [8.228, 5.2, 18.913], [3.14, 9.772, 20.963], [7.707, 6.882, 13.262], [2.663, 9.971, 14.968], [1.926, 4.162, 15.218], [0.761, 8.224, 19.86], [9.332, 3.798, 15.314], [1.214, 3.084, 19.262], [8.231, 8.112, 19.159], [8.321, 9.817, 21.132], [0.606, 6.341, 14.666], [5.65, 2.966, 17.559], [2.833, 10.457, 10.579], [9.161, 8.953, 14.652], [2.346, 5.697, 14.662], [5.817, 6.364, 17.842], [4.973, 10.696, 16.863], [8.663, 10.583, 14.924], [6.274, 1.466, 16.657], [3.092, 6.559, 16.075], [9.934, 10.658, 17.856], [0.13, 6.275, 17.43], [4.706, 3.769, 16.243], [0.309, 1.381, 17.122], [0.646, 9.574, 12.083], [4.669, 0.316, 15.038], [8.191, 2.898, 12.912], [7.042, 6.542, 14.821]]}, "run_times": ["melt and quench of 2 cells with the learned potential PET-MAD, 64 runs (172 atoms): 2,213 to 8,244 s each on 4 vCPUs (AMD EPYC, Intel Xeon).", "r²SCAN relaxation, 128 runs (172 atoms): 115 to 1,035 s each on 16 vCPUs (AMD EPYC, Intel Xeon).", "HSE06 single point, 4 runs (172 atoms): 483 to 725 s each on 16 vCPUs (AMD EPYC, Intel Xeon)."]}